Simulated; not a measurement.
{"title": "SiH₃CH₃(g) → SiH₂CH₃* + H*, at the two atoms of one dimer (bare Si and bare Si) on Si(001)-2×1, with one P atom just under the site", "sort": "dissociative adsorption", "process": "epitaxy on Si from the vapour, or its doping, pretreatment or contamination", "equation": "SiH₃CH₃(g) → SiH₂CH₃* + H*", "surface": "Si(001)-2×1, with one P atom just under the site: rows of dimers, eight to a cell. It is clean. The site is the two atoms of one dimer (Si and Si), which are bare. In the equation, * marks a group on the surface.", "molecules": ["methylsilane"], "series": [{"series": "dissociative adsorption, as a guest atom changes (reaction: SiH₃CH₃(g) → SiH₂CH₃* + H*; crystal: Si; face: (001)-2×1; cover of the other sites: none; at the two atoms of one dimer (bare Si and bare Si))", "what_changes": "a guest atom", "here": "with one P atom just under the site"}, {"series": "dissociative adsorption, as the reaction changes (crystal: Si; face: (001)-2×1; cover of the other sites: none; a guest atom: with one P atom just under the site; at the two atoms of one dimer (bare Si and bare Si))", "what_changes": "the reaction", "here": "SiH₃CH₃(g) → SiH₂CH₃* + H*"}], "method": {"slab": "The slab has 7 atomic layers, and was built at the bulk's r²SCAN+rVV10 lattice constants. Its lowest two layers are held, as is the underside's ending of H. The top's reconstruction and cover were chosen, and weren't tested against others. For this record DFT relaxed all but the 64 held atoms of the slab's 144 (Si₁₁₁PH₃₂), in a periodic cell of 15.37 by 15.37 Å at 90° (2.36 nm²) that is 27.5 Å high.", "dft": "Plane-wave PAW DFT in our DFT code, with a cutoff of 510 eV (around which the plane waves fade out), the single k-point (0.25, 0.25), Gaussian smearing of 0.02 eV and a dipole correction. Each gas is one molecule in a box, at the same cutoff. Structures were converged on r²SCAN+rVV10's own forces, to 0.03 eV/Å unless a doubt says otherwise, by our optimiser, in which a learned potential only chooses the next point. Each energy is then a single point with a search for lower electronic states, magnetic ones included. The values in HSE06-D3(BJ), rev-vdW-DF2 and RPBE are such single points on r²SCAN+rVV10's structures, and not those methods' own minima or saddles. RPBE has no dispersion term, so can put a state that dispersion binds, as it does a large adsorbed molecule, far too high.", "search": "Paths were searched with the potential PET-MAD (PET-MAD-S 1.6, learned from r²SCAN without spin), with D3(BJ) added. From 2 choices of reacting atoms it relaxed 221 poses with the bonds half made, tried to climb from 40 of them to saddles, and drove the bonds from 20 other starts, and found 9 paths, repeats included. Some of those tries were on this slab with its other bare atoms of group IV capped by H, since the potential can let them catch the fragments. A saddle from there was only a first guess on the bare slab. 3 of the lowest paths were then tried in DFT. The record gives one that runs downhill from the gas if there is one, and otherwise the lowest, preferring those without side reactions. Each saddle has a negative curvature in DFT, and was followed down on both sides. A lower path, or another reaction altogether, may exist. Any barrier between the gas and the path's start wasn't searched for in DFT.", "zero_point_terms": "They are harmonic, from the vibrations of 14 atoms at and around the reacting bonds, with all the others held. Each is for r²SCAN+rVV10's own states, and needn't suit a method whose value is between others."}, "known_errors": ["This sort of step missed our check against measurements. Against 3 measured activation energies of hydrides' and HCl's sticking on Si(001) and Ge(001), with zero-point terms added and the lowest of our mechanisms for each, r²SCAN+rVV10 was off by 0.33 eV on average (98% of their mean size), and too low in each. On the same structures the error was 0.26 eV (77%) in HSE06-D3(BJ), 0.21 eV (62%) in rev-vdW-DF2, 0.19 eV (57%) in RPBE. An apparent activation energy of sticking is only a rough measure of the saddle's energy from the gas.", "In 94 random steps of this kind, a second search with two to four times the tries found a path more than 0.1 eV lower, or one with no barrier, in 6, where barriers averaged 1.0 eV. Six slower ones hadn't ended, and neither search can find a mechanism that wasn't among its routes.", "On our structures, mostly of non-metals, VASP's single points repeated 133 of r²SCAN+rVV10's barriers to 0.008 eV on average (1% of their mean size), and 159 reaction energies to 0.012 eV (1%). A finer k-mesh moved such values by under 0.01 eV on average (under 1%), and by 0.17 eV at most.", "Energies are electronic ones, extrapolated to no smearing, with no zero-point, thermal or entropy terms and no spin–orbit coupling. They hold for this slab and coverage, and the slab's size wasn't varied for this case."], "reacting_bonds": {"site_and_mechanism": "SiH₂CH₃ goes to a surface Si atom and H to the other", "bonds_to_form": ["Si145–Si12", "H150–Si11"], "bonds_to_break": ["Si145–H150"]}, "outcome": "One saddle was found on the path.", "values": [{"quantity": "barrier", "definition": "The energy of the saddle less that of the path's start.", "eV": {"r²SCAN+rVV10": 0.26, "HSE06-D3(BJ)": 0.25, "rev-vdW-DF2": 0.33, "RPBE": 0.32}, "agreement": "The slab's 3 methods with dispersion span 0.08 eV, or 31% of r²SCAN+rVV10's value.", "zero_point_term_to_add_eV": {"r²SCAN+rVV10": -0.01}}, {"quantity": "saddle's energy from the gas", "definition": "The energy of the saddle less that of the reactants apart. It's negative where the saddle lies below the gas's level.", "eV": {"r²SCAN+rVV10": -0.28, "HSE06-D3(BJ)": -0.43, "rev-vdW-DF2": -0.12, "RPBE": 0.35}, "agreement": "The slab's 3 methods with dispersion agree on the sign, and span 0.31 eV, or 111% of r²SCAN+rVV10's value. RPBE, without dispersion, has the opposite sign to r²SCAN+rVV10.", "zero_point_term_to_add_eV": {"r²SCAN+rVV10": 0.01}}, {"quantity": "reverse barrier", "definition": "The energy of the saddle less that of the path's end.", "eV": {"r²SCAN+rVV10": 2.12, "HSE06-D3(BJ)": 2.09, "rev-vdW-DF2": 2.0, "RPBE": 2.03}, "agreement": "The slab's 3 methods with dispersion span 0.12 eV, or 6% of r²SCAN+rVV10's value.", "zero_point_term_to_add_eV": {"r²SCAN+rVV10": -0.04}}, {"quantity": "largest rise", "definition": "Each method's own largest rise from one state to a later one, between the reactants and the products, among the states that it calculated. In r²SCAN+rVV10 it's from the path's start to the saddle.", "eV": {"r²SCAN+rVV10": 0.26, "HSE06-D3(BJ)": 0.25, "rev-vdW-DF2": 0.33, "RPBE": 0.35}, "agreement": "The slab's 3 methods with dispersion span 0.08 eV, or 31% of r²SCAN+rVV10's value.", "zero_point_term_to_add_eV": {"r²SCAN+rVV10": -0.01}}, {"quantity": "adsorption energy", "definition": "The energy of the path's start less that of the reactants apart. It's negative where the gas binds, before it reacts. Only places near the reacting sites were searched.", "eV": {"r²SCAN+rVV10": -0.54, "HSE06-D3(BJ)": -0.68, "rev-vdW-DF2": -0.45, "RPBE": 0.03}, "agreement": "The slab's 3 methods with dispersion agree on the sign, and span 0.23 eV, or 43% of r²SCAN+rVV10's value.", "zero_point_term_to_add_eV": {"r²SCAN+rVV10": 0.03}}, {"quantity": "reaction energy", "definition": "The energy of the path's end less that of the reactants apart. It's negative where the step releases energy. The product is the minimum in which this path ends, and may not be the lowest.", "eV": {"r²SCAN+rVV10": -2.4, "HSE06-D3(BJ)": -2.52, "rev-vdW-DF2": -2.12, "RPBE": -1.68}, "agreement": "The slab's 3 methods with dispersion agree on the sign, and span 0.40 eV, or 17% of r²SCAN+rVV10's value. RPBE, without dispersion, has the same sign as r²SCAN+rVV10.", "zero_point_term_to_add_eV": {"r²SCAN+rVV10": 0.05}}], "rate_constants": {"about": "log₁₀ of rates in s⁻¹ over one saddle at one site, by harmonic transition-state theory. Each takes its method's energies, and r²SCAN+rVV10's quantum vibrations of the atoms that the zero-point terms cover, with those under 50 cm⁻¹ raised to that. The spread is that of the methods with dispersion. It isn't the whole error, since tunnelling, other paths, anharmonic motion and the other atoms' entropy are left out. None is given where a barrier is too low for the theory, or from a molecule that the method binds by under 3kT. They haven't been checked against measurements, and aren't rates of growth or etching.", "tables": [{"of": "From the gas over the saddle. It's for a free site and an ideal gas at 1 Torr, and holds while adsorbed molecules mostly desorb again. None is given where they would mostly fill the site.", "rates": [{"celsius": 400, "log10_per_second": {"r²SCAN+rVV10": 3.2, "HSE06-D3(BJ)": 4.3, "rev-vdW-DF2": 2.0, "RPBE": -1.6}, "spread_in_decades": 2.3}, {"celsius": 600, "log10_per_second": {"r²SCAN+rVV10": 2.9, "HSE06-D3(BJ)": 3.7, "rev-vdW-DF2": 2.0, "RPBE": -0.8}, "spread_in_decades": 1.7}, {"celsius": 800, "log10_per_second": {"r²SCAN+rVV10": 2.7, "HSE06-D3(BJ)": 3.4, "rev-vdW-DF2": 2.0, "RPBE": -0.3}, "spread_in_decades": 1.4}, {"celsius": 1000, "log10_per_second": {"r²SCAN+rVV10": 2.6, "HSE06-D3(BJ)": 3.2, "rev-vdW-DF2": 2.0, "RPBE": 0.1}, "spread_in_decades": 1.2}]}, {"of": "From the path's start over the saddle. The molecule can desorb instead, so this doesn't rank gases by how readily they react.", "rates": [{"celsius": 400, "log10_per_second": {"r²SCAN+rVV10": 10.1, "HSE06-D3(BJ)": 10.2, "rev-vdW-DF2": 9.7, "RPBE": null}, "spread_in_decades": 0.5}, {"celsius": 600, "log10_per_second": {"r²SCAN+rVV10": 10.6, "HSE06-D3(BJ)": 10.6, "rev-vdW-DF2": 10.2, "RPBE": null}, "spread_in_decades": 0.4}, {"celsius": 800, "log10_per_second": {"r²SCAN+rVV10": 10.8, "HSE06-D3(BJ)": 10.9, "rev-vdW-DF2": 10.5, "RPBE": null}, "spread_in_decades": 0.4}, {"celsius": 1000, "log10_per_second": {"r²SCAN+rVV10": 11.0, "HSE06-D3(BJ)": 11.1, "rev-vdW-DF2": 10.8, "RPBE": null}, "spread_in_decades": 0.3}]}, {"of": "Backwards from the path's end over the saddle.", "rates": [{"celsius": 400, "log10_per_second": {"r²SCAN+rVV10": -3.0, "HSE06-D3(BJ)": -2.8, "rev-vdW-DF2": -2.1, "RPBE": -2.4}, "spread_in_decades": 0.9}, {"celsius": 600, "log10_per_second": {"r²SCAN+rVV10": 0.6, "HSE06-D3(BJ)": 0.7, "rev-vdW-DF2": 1.3, "RPBE": 1.1}, "spread_in_decades": 0.7}, {"celsius": 800, "log10_per_second": {"r²SCAN+rVV10": 2.8, "HSE06-D3(BJ)": 3.0, "rev-vdW-DF2": 3.4, "RPBE": 3.3}, "spread_in_decades": 0.6}, {"celsius": 1000, "log10_per_second": {"r²SCAN+rVV10": 4.4, "HSE06-D3(BJ)": 4.5, "rev-vdW-DF2": 4.9, "RPBE": 4.8}, "spread_in_decades": 0.5}]}]}, "notes": ["HSE06-D3(BJ)'s values are less sure, since the program warned of the surface before the step, the path's start, the saddle and the path's end (dispersion reference change, gap may close)."], "states": {"about": "All of these are r²SCAN+rVV10's, unless a key names another method. An atom's number is its place in the cell, and a bonded neighbour is any atom within about 1.3 times the sum of the covalent radii, which at a saddle can be a mere contact. Energies count from the surface before the step, with any arriving gas far away. An imaginary wavenumber is from DFT's curvature along a direction that the optimiser's model gave, so its size is a lower limit. Stiff vibrations are the harmonic ones above 1300 cm⁻¹, of the atoms around the reacting bonds alone. Bader's charges are left out where their basins were doubtful, and on a slab with covalent bonds between like atoms, where their signs can mislead. Löwdin's are on another scale, and are too positive by the electrons that their orbitals miss, as their mean shows. Atoms' moments are Hirshfeld's. A slab's gap and edges are those of the whole thin slab at its k-points, surface states and underside included, so they aren't the material's own. Those points omit Γ, so they can overstate even the slab's gap, and serve only to compare states. Where a molecule has no bound empty level, its LUMO is a state of its box. The dipole is the whole cell's, and is positive where its positive end is on top.", "in_order": [{"state": "the surface before the step", "is": "a minimum", "bonded_neighbours_Å": {"Si11": "P23 2.28, Si27 2.31, Si12 2.33", "Si12": "Si11 2.33, Si24 2.39, Si28 2.40"}, "loewdin_charges_e": {"Si11": 0.25, "Si12": -0.12, "mean of all atoms": 0.04}, "moments_muB": {"cell": 1.0, "Si8": 0.21, "Si11": 0.15, "Si16": 0.11, "Si3": 0.11}, "gap_eV": {"r²SCAN+rVV10": 0.25, "HSE06-D3(BJ)": 0.4}, "band_edges_from_the_vacuum_eV": {"r²SCAN+rVV10": {"highest_filled": -5.0, "lowest_empty": -4.76}, "HSE06-D3(BJ)": {"highest_filled": -4.96, "lowest_empty": -4.56}}, "dipole_e_Å": -0.38}, {"state": "the arriving gas", "is": "a molecule of SiCH₆", "lengths_Å": {"Si145–H150": 1.48}, "stiff_vibrations_per_cm": [1457, 1458, 2216, 2217, 2221, 3039, 3117, 3118], "bonded_neighbours_Å": {"Si145": "H152 1.48, H151 1.48, H150 1.48, C146 1.87", "H150": "Si145 1.48"}, "loewdin_charges_e": {"Si145": 0.74, "H150": -0.1, "mean of all atoms": 0.04}, "homo_lumo_gap_eV": {"r²SCAN+rVV10": 8.06, "HSE06-D3(BJ)": 8.33}}, {"state": "the path's start", "is": "a minimum", "energy_eV": -0.54, "lengths_Å": {"Si145–Si12": 3.86, "H150–Si11": 1.76, "Si145–H150": 1.57}, "stiff_vibrations_per_cm": [1437, 1444, 1835, 2238, 2280, 3030, 3109, 3123], "bonded_neighbours_Å": {"Si11": "H150 1.76, P23 2.30, Si27 2.35, Si12 2.38", "Si12": "Si11 2.38, Si24 2.39, Si28 2.40", "Si145": "H151 1.47, H152 1.48, H150 1.57, C146 1.85", "H150": "Si145 1.57, Si11 1.76"}, "loewdin_charges_e": {"Si11": 0.32, "Si12": -0.2, "Si145": 0.85, "H150": -0.11, "mean of all atoms": 0.04}, "moments_muB": {"cell": 1.0, "Si8": 0.49}, "gap_eV": {"r²SCAN+rVV10": 0.26, "HSE06-D3(BJ)": 0.51}, "dipole_e_Å": 0.14}, {"state": "the saddle", "is": "a saddle", "energy_eV": -0.28, "lengths_Å": {"Si145–Si12": 2.88, "H150–Si11": 1.59, "Si145–H150": 1.76}, "angles_deg": {"H150–Si145–Si12": 79, "Si145–H150–Si11": 116}, "imaginary_wavenumber_per_cm": 157, "stiff_vibrations_per_cm": [1433, 1448, 1746, 2148, 2225, 3014, 3090, 3131], "bonded_neighbours_Å": {"Si11": "H150 1.59, P23 2.31, Si27 2.37, Si12 2.37, Si145 2.85", "Si12": "Si11 2.37, Si24 2.37, Si28 2.38, Si145 2.88", "Si145": "H151 1.48, H152 1.49, H150 1.76, C146 1.86, Si11 2.85, Si12 2.88", "H150": "Si11 1.59, Si145 1.76"}, "loewdin_charges_e": {"Si11": 0.3, "Si12": -0.2, "Si145": 0.82, "H150": -0.06, "mean of all atoms": 0.04}, "moments_muB": {"cell": 1.0, "Si8": 0.51}, "gap_eV": {"r²SCAN+rVV10": 0.27, "HSE06-D3(BJ)": 0.55}, "dipole_e_Å": 0.01}, {"state": "the path's end", "is": "a minimum", "energy_eV": -2.4, "lengths_Å": {"Si145–Si12": 2.34, "H150–Si11": 1.49, "Si145–H150": 4.01}, "stiff_vibrations_per_cm": [1448, 1451, 2166, 2175, 2203, 3024, 3101, 3111], "bonded_neighbours_Å": {"Si11": "H150 1.49, P23 2.31, Si27 2.37, Si12 2.41", "Si12": "Si145 2.34, Si24 2.36, Si28 2.36, Si11 2.41", "Si145": "H152 1.49, H151 1.49, C146 1.87, Si12 2.34", "H150": "Si11 1.49"}, "loewdin_charges_e": {"Si11": 0.25, "Si12": 0.0, "Si145": 0.62, "H150": -0.04, "mean of all atoms": 0.04}, "moments_muB": {"cell": 1.0, "Si8": 0.54}, "gap_eV": {"r²SCAN+rVV10": 0.35, "HSE06-D3(BJ)": 0.66}, "dipole_e_Å": -0.18}]}, "structures": {"about": "Positions in Å of the reacting groups and the atoms that hold them, with the vacuum along +z. The slab is periodic in its plane, so two bonded atoms may be printed a cell apart. The minima and saddles are r²SCAN+rVV10's.", "the path's start": "Si11 8.61 7.66 14.61; Si12 10.89 7.65 15.27; P23 7.86 5.71 13.62; Si24 11.41 5.83 13.80; Si27 7.78 9.70 13.78; Si28 11.40 9.48 13.80; Si145 7.85 7.08 17.58; C146 8.18 8.77 18.25; H147 8.24 8.72 19.34; H148 9.13 9.16 17.87; H149 7.39 9.47 17.98; H150 7.66 7.27 16.03; H151 8.96 6.12 17.75; H152 6.54 6.52 17.96", "the saddle": "Si11 8.53 7.65 14.66; Si12 10.85 7.66 15.15; P23 7.85 5.70 13.64; Si24 11.41 5.79 13.79; Si27 7.79 9.72 13.77; Si28 11.41 9.53 13.78; Si145 9.13 7.26 17.41; C146 9.73 8.84 18.17; H147 9.44 8.87 19.22; H148 10.82 8.93 18.07; H149 9.28 9.70 17.67; H150 7.95 7.42 16.12; H151 9.91 6.00 17.47; H152 7.83 6.94 18.09", "the path's end": "Si11 8.35 7.64 14.87; Si12 10.76 7.66 14.98; P23 7.85 5.72 13.68; Si24 11.41 5.75 13.76; Si27 7.79 9.66 13.77; Si28 11.40 9.56 13.74; Si145 11.63 7.75 17.15; C146 11.35 9.44 17.91; H147 11.73 9.46 18.94; H148 11.88 10.21 17.34; H149 10.29 9.70 17.92; H150 7.75 7.43 16.21; H151 13.09 7.46 17.04; H152 11.01 6.67 17.97"}, "run_times": ["relaxations with the learned potential PET-MAD and D3(BJ) (144 atoms): 38 s on 8 vCPUs (Intel Xeon).", "r²SCAN+rVV10 relaxation in our DFT code, with the learned potential PET-MAD choosing the steps, 6 runs (144 to 152 atoms): 257 to 430 s each on 16 vCPUs (AMD EPYC).", "r²SCAN+rVV10 single point in our DFT code, with a search for lower electronic states, 9 runs (144 to 152 atoms): 245 to 434 s each on 16 vCPUs (AMD EPYC).", "search for the step's paths with the learned potential PET-MAD and D3(BJ), 2 runs (152 to 166 atoms): 1,605 to 5,620 s each on 16 vCPUs (AMD EPYC, Intel Xeon).", "r²SCAN+rVV10 relaxation of a molecule in our DFT code, with the learned potential PET-MAD choosing the steps (8 atoms): 19 s on 8 vCPUs (AMD EPYC).", "r²SCAN+rVV10 single point of a molecule in our DFT code, with a search for lower electronic states (8 atoms): 18 s on 8 vCPUs (AMD EPYC).", "r²SCAN+rVV10 search for saddles and their ends in our DFT code, with the learned potential PET-MAD choosing the steps (152 atoms): 2,284 s on 16 vCPUs (AMD EPYC).", "rev-vdW-DF2 single point of a molecule in our DFT code, with a search for lower electronic states (8 atoms): 14 s on 8 vCPUs (AMD EPYC).", "RPBE single point of a molecule in our DFT code, with a search for lower electronic states (8 atoms): 9 s on 8 vCPUs (AMD EPYC).", "HSE06-D3(BJ) single point of a molecule in our DFT code, with a search for lower electronic states (8 atoms): 14 s on 8 vCPUs (AMD EPYC).", "rev-vdW-DF2 single point in our DFT code, with a search for lower electronic states (144 atoms): 212 s on 16 vCPUs (AMD EPYC).", "RPBE single point in our DFT code, with a search for lower electronic states (144 atoms): 188 s on 16 vCPUs (AMD EPYC).", "HSE06-D3(BJ) single point in our DFT code, with a search for lower electronic states (144 atoms): 19 s on one H200.", "rev-vdW-DF2 single points on 3 structures in our DFT code, with a search for lower electronic states (152 atoms): 395 s on 16 vCPUs (AMD EPYC).", "RPBE single points on 3 structures in our DFT code, with a search for lower electronic states (152 atoms): 247 s on 16 vCPUs (AMD EPYC).", "HSE06-D3(BJ) single points on 3 structures in our DFT code, with a search for lower electronic states (152 atoms): 84 s on one H200.", "r²SCAN+rVV10 force constants by finite differences in our DFT code, 4 runs (144 to 152 atoms): 1,256 to 4,741 s each on 16 vCPUs (AMD EPYC, Intel Xeon).", "r²SCAN+rVV10 force constants by finite differences in our DFT code (8 atoms): 98 s on 8 vCPUs (AMD EPYC)."]}